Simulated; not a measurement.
{"property": "formation energy and charge levels of a defect in a 2D semiconductor or insulator", "host": "monolayer PdSe₂ (pentagonal)", "formula": "PdSe2", "defect": "Ru on a site of Pd", "symbol": "Ru_Pd", "series": ["Atoms on a site of Pd, in monolayer PdSe₂, with what is put in changing", "Monolayers with Ru on the site of a cation, with the host changing"], "method": "Plane-wave PAW DFT in our DFT code, on a free-standing monolayer that repeats only in its plane, with no symmetry and no vibrations. r²SCAN+rVV10 made 77 rough relaxations in a cell of 48 sites at one k-point, from different sites, remade bonds, random moves and net spins, and from the lowest neutral shapes among 120 relaxations in the learned potential PET-MAD and in another. r²SCAN+rVV10 relaxed the lowest few at each charge in the main cell of 72 sites at Γ, and HSE06, which has no dispersion here, relaxed the lowest few of those, and each charge's shape at the next. r²SCAN+rVV10 also tried HSE06's lowest. rev-vdW-DF2 relaxed only r²SCAN+rVV10's lowest, or failing that HSE06's. Each of these three functionals has its own lattice, which is held. Forces were brought under 0.025 eV/Å. The charges from −2 to +2 were tried. The screened hybrid is a single point on HSE06's structure. It is r²SCAN with a share of exact exchange that follows the sheet's calculated screening, from 7% at short range to 100% at long range. Spin–orbit coupling is only in the values that name it, which are single points with any moment along the normal. Each listed charge's lowest state in the main cell was tested by our DFT code's search for lower electronic states. A charged cell is corrected to a lone defect by our own form of the dielectric-slab correction (after Komsa and others, Phys. Rev. X 4, 031044), with r²SCAN+rVV10's static polarisabilities and the far atoms' potentials.", "lab_check_and_known_error": "This kind missed its lab check for levels, sites and ionisation energies, and passed it for the type of doping. The levels were measured by tunnelling in Mo and W dichalcogenides on substrates, while these sheets are free, and are themselves uncertain by 0.1 to 0.35 eV. With spin–orbit shifts added, HSE06's one-electron levels missed 21 measured depths by 0.30 eV on average (14% of the gap, against a mark of 10%), mostly by being shallower, and ordered 87% of clearly different pairs rightly. Its charge transition levels missed 12 by 0.29 eV (15%), the screened hybrid's by 0.27 (14%), and both ordered only 55% rightly. HSE06 had the measured type of doping in 24 of 26 cases, and the site, shape or spin in 10 of 14, some of them measured on thicker crystals, and two hosts' ionisation energies missed by 3% on average. Before doubtful measurements were set aside those were 25 of 29, 10 of 15 and, for three hosts, 6%. No formation energy was checked against a measurement. In r²SCAN+rVV10, and mostly in Mo and W dichalcogenides, a cell about twice as large moved formation energies and levels by 0.02 eV on average (under 1% of the mean energy or gap), though a shallow carrier's can move by 0.2. In that functional VASP repeated 49 formation energies to 0.02 eV on average (0.7% of their mean size), and 99 levels to under 0.01 eV (0.3% of the gap). In 59 cases from across this kind, a search with three times the starts found an HSE06 state that was over 0.1 eV lower (4% of a typical gap) at 10 of 195 charges, by up to 0.85 eV, though at none in a Mo or W dichalcogenide.", "definitions": "A defect counts as named while its guests stay near their sites and no other atom leaves its own by most of a bond. Other defects of the same atoms, such as swaps, weren't searched in full. Charge transition levels are thermodynamic, between the lowest shapes and spins found at each charge, and include the weakly screened energy of charging a sheet in vacuum. Of the band gaps, only the screened hybrid's and G₀W₀'s have that energy too, so a level just beyond another method's edge (a negative depth) can be inside a free sheet's gap. The screened hybrid's depths can be a few tenths of an eV too large, as its gap is mostly wider than G₀W₀'s and lacks spin–orbit coupling. A substrate or a dielectric would narrow the gap, and make donors and acceptors shallower. A carrier spreads over the cell if its mean weight on the outer half of the atoms is over 60% of that on all. A charge that is only such a carrier isn't counted, and a method that doesn't hold a charge has no value for its levels. A defect that is positive at mid-gap acts as a donor, and one that is negative as an acceptor, while a neutral one may still be a deep trap. There two charges are given where a level lies within 0.1 eV, and a neutral defect's spread carrier counts as given up. The screening length is 2π times the in-plane polarisability. One-electron levels are Kohn–Sham eigenvalues above that method's valence band, aligned by the far atoms with no charge correction. They're among the ten bands on either side of the last filled one, less those that spread over the cell. Without spin or spin–orbit coupling each holds two electrons. HSE06's solid reservoirs have r²SCAN+rVV10's cells, which are scaled to its own minimum unless they hold layers, chains or molecules. In a limit that is rich in one of the host's elements, the monolayer sets the other's, and no further compound is considered. A method in which the monolayer is unstable against its elements has no such limits. Heights count from the bent sheet, and nearest atoms are in Å from the defect's middle, with z along the normal. Moments are Hirshfeld's. A small v is a vacancy.", "notes": ["HSE06 suits metals poorly, so its formation energies that rest on metallic Pd are less sure, though the levels don't rest on that. In HSE06, r²SCAN+rVV10 and rev-vdW-DF2 that metal has a cohesion of about 3.0, 4.4 and 4.0 eV an atom.", "HSE06 suits metals poorly, so its formation energies that rest on metallic Ru are less sure, though the levels don't rest on that. In HSE06, r²SCAN+rVV10 and rev-vdW-DF2 that metal has a cohesion of about 5.3, 6.7 and 7.2 eV an atom.", "At the charge +2, HSE06 didn't hold a further hole at the defect.", "At the charge -2, HSE06 didn't hold a further electron at the defect."], "host_values": {"lattice_constants_Å": {"HSE06": [5.681, 5.846], "r²SCAN+rVV10": [5.642, 5.846], "rev-vdW-DF2": [5.678, 5.882]}, "bonds_in_HSE06_Å": {"Se–Se": [2.37], "Pd–Se": [2.43, 2.44]}, "band_gap_eV": {"HSE06": 2.21, "screened hybrid": 2.8, "r²SCAN+rVV10": 1.61, "rev-vdW-DF2": 1.39, "r²SCAN+rVV10 with spin–orbit coupling": 1.6, "G₀W₀ from r²SCAN, on HSE06's structure": 2.54}, "valence_band_from_the_vacuum_eV": {"HSE06": -5.97, "screened hybrid": -6.3, "r²SCAN+rVV10": -5.61, "rev-vdW-DF2": -5.6, "r²SCAN+rVV10 with spin–orbit coupling": -5.61}, "static_screening_length_in_r²SCAN+rVV10_Å": 28.5, "formation_energy_eV_per_formula_unit": {"HSE06": -1.3, "r²SCAN+rVV10": -0.51, "rev-vdW-DF2": -0.38}}, "formation_energy_when_neutral_eV": {"from hcp Ru and fcc Pd": {"HSE06": 1.49, "r²SCAN+rVV10": 1.72, "rev-vdW-DF2": 2.03}, "on the two limits": "They are lower bounds, since a guest's own compounds with the host's elements may form first, which can raise them by several eV.", "Se-rich, with Ru from hcp Ru": {"HSE06": 0.18, "r²SCAN+rVV10": 1.21, "rev-vdW-DF2": 1.65}, "Pd-rich, with Ru from hcp Ru": {"HSE06": 1.49, "r²SCAN+rVV10": 1.72, "rev-vdW-DF2": 2.03}}, "charge_with_the_Fermi_level_at_mid_gap": {"HSE06": "0", "screened hybrid": "0", "r²SCAN+rVV10": "0", "rev-vdW-DF2": "0"}, "charges_stable_within_the_gap": {"HSE06": [0, -1], "screened hybrid": [1, 0, -1]}, "charge_transition_levels": [{"transition": "(+1/0)", "from_the_vacuum_eV": {"HSE06": -6.17, "screened hybrid": -6.09, "r²SCAN+rVV10": -5.91, "rev-vdW-DF2": -5.87, "r²SCAN+rVV10 with spin–orbit coupling": -5.9}, "above_the_valence_band_eV": {"HSE06": -0.19, "screened hybrid": 0.21, "r²SCAN+rVV10": -0.29, "rev-vdW-DF2": -0.27, "r²SCAN+rVV10 with spin–orbit coupling": -0.3}, "below_the_conduction_band_eV": {"HSE06": 2.4, "screened hybrid": 2.59, "r²SCAN+rVV10": 1.9, "rev-vdW-DF2": 1.66, "r²SCAN+rVV10 with spin–orbit coupling": 1.9}}, {"transition": "(0/-1)", "from_the_vacuum_eV": {"HSE06": -4.29, "screened hybrid": -4.42, "r²SCAN+rVV10": -4.44, "rev-vdW-DF2": -4.64, "r²SCAN+rVV10 with spin–orbit coupling": -4.44}, "above_the_valence_band_eV": {"HSE06": 1.68, "screened hybrid": 1.88, "r²SCAN+rVV10": 1.17, "rev-vdW-DF2": 0.96, "r²SCAN+rVV10 with spin–orbit coupling": 1.17}, "below_the_conduction_band_eV": {"HSE06": 0.53, "screened hybrid": 0.92, "r²SCAN+rVV10": 0.44, "rev-vdW-DF2": 0.43, "r²SCAN+rVV10 with spin–orbit coupling": 0.44}}], "agreement_of_the_methods": "HSE06, r²SCAN+rVV10 and rev-vdW-DF2 agree on the sign of the formation energy from the elements, and span 0.54 eV, or 27% of the largest. HSE06, screened hybrid, r²SCAN+rVV10 and rev-vdW-DF2 agree on its charge at mid-gap. From the vacuum, the 4 functionals' (+1/0) levels span 0.30 eV, or 14% of HSE06's gap. From the vacuum, the 4 functionals' (0/-1) levels span 0.35 eV, or 16% of HSE06's gap.", "states": [{"charge": 1, "method": "HSE06", "net_spin_μB": 3, "structure": "One Ru lies 0.20 Å along the normal and 0.06 Å sideways from a site of Pd, with 4 Se at 2.41 (×2), 2.44 and 2.46 Å.", "largest_moments_μB": ["Ru 2.11", "Se 0.20", "Se 0.14", "Se 0.07", "Se 0.05"], "Bader_charges_e": ["Ru +0.62"], "one_electron_levels_in_the_gap_eV": {"HSE06": ["2.05: up, empty, 57% on Se, 41% on Pd", "0.64: down, empty, 47% on Se, 41% on Ru, 12% on Pd", "0.81: down, empty, 54% on Ru, 35% on Se, 11% on Pd", "1.26: down, empty, 80% on Ru, 16% on Se", "2.12: down, empty, 56% on Se, 41% on Pd"], "r²SCAN+rVV10 with spin–orbit coupling": ["0.23: empty", "0.30: empty", "0.61: empty", "1.50: empty", "1.56: empty"]}, "charge_correction_eV": 0.67, "nearest_atoms": ["Ru 0.00 0.00 0.23", "Se 0.56 -2.24 -0.58", "Se -2.26 -0.72 0.65", "Se -0.69 2.27 0.68", "Se 2.19 0.65 -0.67", "Se 3.45 -0.73 0.79", "Se -3.56 0.71 -0.70"], "next_states_found": [{"higher_by_eV": {"HSE06": 0.23}, "net_spin_μB": 3, "structure": "One Se lies 1.74 Å inwards and 0.16 Å sideways from a site of Se, with 1 Ru at 2.39 Å, 1 Se at 2.39 Å and 1 Pd at 2.42 Å. One Ru lies 0.12 Å along the normal and 0.11 Å sideways from a site of Pd, with 4 Se at 2.39, 2.41 and 2.45 (×2) Å. Those two sites are 2.43 Å apart. The sheet bends by 0.5 Å across the cell."}]}, {"charge": 0, "method": "HSE06", "net_spin_μB": 2, "structure": "One Ru lies on a site of Pd, with 4 Se at 2.43 (×2) and 2.47 (×2) Å.", "largest_moments_μB": ["Ru 1.80", "Se 0.05", "Se 0.05"], "Bader_charges_e": ["Ru +0.54"], "one_electron_levels_in_the_gap_eV": {"HSE06": ["0.01: down, filled, 61% on Se, 20% on Pd, 19% on Ru", "1.65: down, empty, 52% on Ru, 33% on Se, 15% on Pd", "2.08: down, empty, 68% on Ru, 22% on Se, 10% on Pd"], "r²SCAN+rVV10 with spin–orbit coupling": ["0.10: filled", "0.76: empty", "1.12: empty"]}, "nearest_atoms": ["Ru 0.00 0.00 0.00", "Se -0.62 2.24 0.68", "Se 0.61 -2.24 -0.69", "Se -2.24 -0.71 0.79", "Se 2.23 0.71 -0.80", "Se 3.47 -0.68 0.69", "Se -3.48 0.68 -0.70"], "next_states_found": [{"higher_by_eV": {"HSE06": 0.3}, "net_spin_μB": 2, "structure": "One Se lies 1.79 Å inwards and 0.19 Å sideways from a site of Se, with 1 Ru at 2.39 Å, 1 Se at 2.40 Å and 1 Pd at 2.41 Å. One Ru lies 0.26 Å along the normal and 0.07 Å sideways from a site of Pd, with 4 Se at 2.39, 2.42, 2.46 and 2.48 Å. Those two sites are 2.43 Å apart. The sheet bends by 0.5 Å across the cell."}]}, {"charge": -1, "method": "HSE06", "net_spin_μB": 1, "structure": "One Ru lies on a site of Pd, with 4 Se at 2.41 (×2) and 2.43 (×2) Å.", "largest_moments_μB": ["Ru 1.04"], "Bader_charges_e": ["Ru +0.33"], "one_electron_levels_in_the_gap_eV": {"HSE06": ["0.11: up, filled, 72% on Se, 26% on Pd", "0.40: up, filled, 46% on Ru, 42% on Se, 12% on Pd", "0.59: up, filled, 47% on Se, 40% on Ru, 14% on Pd", "0.10: down, filled, 72% on Se, 26% on Pd", "0.15: down, filled, 57% on Ru, 34% on Se, 9% on Pd", "0.69: down, filled, 55% on Ru, 34% on Se, 11% on Pd", "0.84: down, filled, 52% on Ru, 37% on Se, 11% on Pd"], "r²SCAN+rVV10 with spin–orbit coupling": ["0.08 (×3): filled", "0.34: filled", "0.52: filled", "0.59: filled", "0.75: filled"]}, "charge_correction_eV": 0.66, "nearest_atoms": ["Ru 0.00 0.00 -0.01", "Se -0.64 2.21 0.71", "Se 0.64 -2.21 -0.73", "Se -2.20 -0.72 0.73", "Se 2.20 0.72 -0.75", "Se 3.48 -0.68 0.71", "Se -3.48 0.68 -0.73", "Se -0.62 -3.62 0.73", "Se 0.62 3.63 -0.74"]}], "lowest_neutral_shapes_of_the_search": [{"method": "r²SCAN+rVV10, roughly, in the small cell", "above_the_lowest_eV": 0.0, "net_spin_μB": 2, "structure": "One Ru lies on a site of Pd, with 4 Se at 2.41 (×2) and 2.46 (×2) Å."}, {"method": "r²SCAN+rVV10, roughly, in the small cell", "above_the_lowest_eV": 0.53, "net_spin_μB": 0, "structure": "One Se lies 1.97 Å inwards and 0.43 Å sideways from a site of Se, with 1 Ru at 2.38 Å, 1 Pd at 2.45 Å and 1 Se at 2.49 Å. One Ru lies 0.10 Å along the normal and 0.10 Å sideways from a site of Pd, with 4 Se at 2.36, 2.38 and 2.45 (×2) Å. Those two sites are 2.43 Å apart. The sheet bends by 0.5 Å across the cell."}, {"method": "r²SCAN+rVV10, roughly, in the small cell", "above_the_lowest_eV": 1.18, "net_spin_μB": 2, "structure": "One Se lies 0.59 Å outwards and 1.08 Å sideways from a site of Se, with 1 Se at 2.39 Å, 1 Ru at 2.50 Å and 1 Pd at 2.52 Å. From it, that site's other neighbours are 1 Pd at 3.71 Å. One Ru lies 0.25 Å along the normal and 0.24 Å sideways from a site of Pd, with 5 Se at 2.42 (×2), 2.44, 2.50 and 3.08 Å. Those two sites are 3.58 Å apart. Of the host's atoms, these have drawn together: Pd–Se from 3.58 to 2.55 Å. The sheet bends by 0.2 Å across the cell."}], "run_times": ["r²SCAN+rVV10 single point in our DFT code (48 atoms): 26 s on 4 vCPUs (AMD EPYC).", "r²SCAN+rVV10 rough relaxations of the search, up to eight in turn, in our DFT code, 19 runs (48 atoms): 156 to 6,831 s each on 4 vCPUs (AMD EPYC, Intel Xeon).", "relaxations with a learned potential, and not DFT (48 atoms): 10 s on one shared H100.", "relaxations with the learned potential PET-MAD, and not DFT (48 atoms): 86 s on 16 vCPUs (AMD EPYC).", "r²SCAN+rVV10 single point in our DFT code, 5 runs (72 atoms): 30 to 509 s each on 16 vCPUs (AMD EPYC, AMD EPYC 9755, Intel Xeon).", "r²SCAN+rVV10 relaxation in our DFT code, 9 runs (72 atoms): 69 to 893 s each on 16 vCPUs (AMD EPYC, Intel Xeon).", "HSE06 single point in our DFT code (72 atoms): 16 s on one H200.", "HSE06 relaxation in our DFT code, 7 runs (72 atoms): 18 to 34 s each on one H100.", "HSE06 search for a lower electronic state in our DFT code, 4 runs (72 atoms): 34 to 143 s each on one H100.", "r²SCAN+rVV10 search for a lower electronic state in our DFT code, 4 runs (72 atoms): 278 to 600 s each on 16 vCPUs (AMD EPYC, AMD EPYC 9755, Intel Xeon).", "screened hybrid single point in our DFT code (72 atoms): 26 s on one H200.", "screened hybrid single point with a search for a lower electronic state in our DFT code, 3 runs (72 atoms): 92 to 118 s each on one H100.", "rev-vdW-DF2 single point in our DFT code (72 atoms): 23 s on 16 vCPUs (AMD EPYC).", "rev-vdW-DF2 relaxation with a search for a lower electronic state in our DFT code, 3 runs (72 atoms): 137 to 328 s each on 16 vCPUs (AMD EPYC, AMD EPYC 9755).", "r²SCAN+rVV10 spin–orbit single point in our DFT code (72 atoms): 11 s on one H200.", "r²SCAN+rVV10 spin–orbit single point with a search for a lower electronic state in our DFT code, 3 runs (72 atoms): 27 to 33 s each on one H100."]}